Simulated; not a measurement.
{"formula": "KTaN2", "space_group": "I-42d", "property": "effective masses", "method": {"name": "r²SCAN without spin–orbit coupling or phonons, as the bare bands' conductivity masses, averaged over each edge's carriers at 300 K", "program": "The DFT code and BoltzTraP2 26.3.1", "known_error": "In our tests against HSE06 with spin–orbit coupling, r²SCAN's mean masses were 8% off for the electrons of 12 semiconductors and 13% off for the holes of nine, which were mostly too light."}, "notes": ["A carrier's mass is the harmonic mean over directions.", "The distance to the next band is the least at one k-point, among the states within 0.1 eV of the edge.", "Spin–orbit coupling on its heavy atoms can change the masses markedly.", "The remaining notes are on the crystal's structure and ground state.", "The gap in r²SCAN is typically 20 to 30% too narrow, by our tests."], "structure": {"cell": {"a": 5.835, "c": 8.633}, "sites": [["K", "4a", 0, 0, 0], ["Ta", "4b", 0, 0, 0.5], ["N", "8d", 0.386, 0.25, 0.125]], "relaxed_in": "r²SCAN", "starting_structure": "a calculated one from the Alexandria database"}, "values": {"electron_mass_mₑ": 0.87, "electron_masses_by_direction_mₑ": {"in the ab plane": 0.67, "along c": 2.1}, "electron_density_of_states_mass_mₑ": 1.3, "effective_density_of_conduction_states_at_300_K_per_cm3": 3.9e+19, "conduction_bottom_at": "Γ", "distance_to_the_next_conduction_band_eV": 0.26, "hole_mass_mₑ": 1.1, "hole_masses_by_direction_mₑ": {"in the ab plane": 0.94, "along c": 1.7}, "hole_density_of_states_mass_mₑ": 2.0, "effective_density_of_valence_states_at_300_K_per_cm3": 6.9e+19, "valence_top_at": "Γ", "distance_to_the_next_valence_band_eV": 0.0}, "ground_state": {"method": "r²SCAN", "program": "dft", "energy_above_hull_meV_per_atom": 7, "magnetic_order": "none"}, "notes_on_the_results": {"notes": ["Two bands meet at the valence top, to within 5 meV.", "The remaining notes are on the crystal's structure and ground state.", "The crystal lies 7 meV per atom above another structure of this formula, one from the Materials Project in space group Pbca."]}, "run_times": {"this_property": ["r²SCAN single point with band energies, 3 runs (8 atoms, 75 k-points): from 18 s (bands at 73 k-points) to 30 s (bands at 164 k-points) on 4 vCPUs (Intel Xeon), summing to 67 s.", "r²SCAN single point with band energies, 3 runs (8 atoms, 75 k-points): from 10 s to 18 s (both of those: bands at 320 k-points) on 16 vCPUs (Intel Xeon), summing to 41 s.", "BoltzTraP2, band interpolation and Boltzmann transport (8 atoms, 6 bands, 499 irreducible k-points): 16 s on 4 vCPUs (Intel Xeon).", "Together these used 16 vCPU-minutes."]}}